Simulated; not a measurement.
{"material": "Hf0.5Zr0.5O2 with N on 3.12% of the anion sites and F on 3.12% of the anion sites, stress-free", "series": ["Hf0.5Zr0.5O2 with n N on anion sites and n F on anion sites, in a cell of 32 formula units, stress-free: the number n changes", "Fluorite oxides with 2 N on anion sites and 2 F on anion sites, in a cell of 32 formula units, stress-free: the host changes", "Hf0.5Zr0.5O2 with 2 N on anion sites and 2 X on anion sites, in a cell of 32 formula units, stress-free: the element X changes"], "method": "Plane-wave PAW DFT in our DFT code, with static nuclei, in a neutral periodic cell of 32 formula units, Hf16Zr16O60N2F2. Structures were searched with the learned potential PET-MAD, which also proposed the steps, and relaxed on r²SCAN+rVV10's forces at the k-point (¼, ¼, ¼). Values in r²SCAN, PBEsol and LDA are each relaxed again in that functional, on its own lattice, and HSE06's are single points on the r²SCAN+rVV10 structures. Energies, gaps and charges are taken on four k-points that include Γ, after a search for lower electronic states, which also tries spin in the main method, and in the others if the gap is narrow. A gap is between the last filled and the first empty level there, a defect's included. The smooth cutoff is centred at 570 eV, or 510 eV in HSE06. The cell's edges are free and its angles held, but for the monoclinic phase's own. The polar phase's long axis is a, its polar and spacer layers alternate along b, and its polar axis is c. Space groups are those of the pure oxides. Each phase was tested for a plateau by relaxing its atoms further, towards 0.001 eV/Å, and then its cell if they moved, and any fall of over 0.5 meV per formula unit was kept. The cations are in one fixed quasi-random arrangement. Coordinations are Hoppe's effective ones, with their weighted bond lengths. PET-MAD tried each compensating vacancy or guest anion on each site in turn, separately in each stress-free phase. The search for the tetragonal phase leans against forms in which Hf and Zr lose their eighth bond, and of two searches for a sevenfold phase, one that keeps it whole is preferred to one that half collapses. Two cells' levels are lined up by the mean electrostatic potential at their O atoms. There is no vibrational, surface or interface energy.", "known_errors": ["The checks against measurements give mean differences, for r²SCAN+rVV10 unless another method is named. Our marks were set beforehand. A value's is in brackets, and changes between compositions or stresses have to be within 50% of their size, with 80% going the right way.", "The polar phase's lattice constants, against measured ones of HfO2 with Ce, Y or Zr and of ZrO2: 0.6% off on 16 values (mark 1%). This met our marks.", "The HSE06 gap, against a film of Hf0.5Zr0.5O2: 6% too high on 1 value (mark 10%). This met our marks.", "The tetragonal phase's energy over the monoclinic's at 0 K, against the heats of that change in hot HfO2 and ZrO2: 28% too high on 2 values (mark 30%); the change is 98% off. This missed our marks.", "Whether the dopants with which one lab found a high remanent polarisation (Y, La, Sr, Ba, Nd, Sm and Er) favour polar over monoclinic HfO2, at 6.25%, more than those with a low one (Al, Ga, In, Mg, Co and Ni): 42 of 42 pairs go the right way. This met our marks. The order within either group wasn't tested.", "Which way HfO2's phases move with more Y, Sr, Ba, Mg or Ce, against experiment: 5 of 6 go the right way. This met our marks. The wrong one is Mg's.", "Other dopants weren't checked, nor the effects of vacancies or strain.", "VASP's r²SCAN+rVV10 differs by 6% on 23 energies (of 36 meV per formula unit on average).", "In undoped crystals, on 33 energies (of 47 meV per formula unit on average), the differences from the RPA are 6% for r²SCAN+rVV10, 33% for r²SCAN, 13% for PBEsol, 35% for LDA and 50% for HSE06.", "A doped cell's stress-free phases are searched twice, the second time harder. So a lower form may remain.", "Another quasi-random arrangement of the dopants changed 84 energies between phases by 24% on average, and 28 meV per formula unit at most."], "doubts": ["Some of these results are doubtful; see the notes after them."], "energy_over_the_polar_phase_meV_per_formula_unit": {"monoclinic (P2₁/c)": {"r²SCAN+rVV10": -45.4, "r²SCAN": -62.3, "PBEsol": -61.9, "LDA": -50.4, "HSE06": -72.9, "methods_agree_on_the_sign": "yes"}, "antipolar orthorhombic (Pbca)": {"r²SCAN+rVV10": -15.5, "r²SCAN": -12.2, "PBEsol": -12.7, "LDA": -14.5, "HSE06": -9.4, "methods_agree_on_the_sign": "yes"}, "tetragonal (P4₂/nmc)": {"r²SCAN+rVV10": 52.8, "r²SCAN": 52.3, "PBEsol": 49.4, "LDA": 43.2, "HSE06": 52.1, "methods_agree_on_the_sign": "yes"}, "non-polar orthorhombic (Pbcn)": {"r²SCAN+rVV10": 108.4, "r²SCAN": 68.8, "PBEsol": 105.7, "HSE06": 47.2, "methods_agree_on_the_sign": "yes among these, but there is no value in LDA"}}, "lowest_of_these": {"r²SCAN+rVV10": "monoclinic", "r²SCAN": "monoclinic", "PBEsol": "monoclinic", "LDA": "monoclinic", "HSE06": "monoclinic"}, "changes": {"from": "Hf0.5Zr0.5O2, stress-free", "the monoclinic (P2₁/c) phase's energy over the polar phase's, in meV per formula unit": {"r²SCAN+rVV10": -6.5, "r²SCAN": -6.6, "PBEsol": -5.5, "LDA": -6.2, "HSE06": -7.3, "methods_agree_on_the_sign": "yes"}, "the antipolar orthorhombic (Pbca) phase's energy over the polar phase's, in meV per formula unit": {"r²SCAN+rVV10": 1.3, "r²SCAN": 0.8, "PBEsol": 1.3, "LDA": 1.4, "HSE06": 1.1, "methods_agree_on_the_sign": "too close to tell"}, "the tetragonal (P4₂/nmc) phase's energy over the polar phase's, in meV per formula unit": {"r²SCAN+rVV10": -1.1, "r²SCAN": -4.1, "PBEsol": -1.1, "LDA": 4.0, "HSE06": -2.1, "methods_agree_on_the_sign": "no"}, "the non-polar orthorhombic (Pbcn) phase's energy over the polar phase's, in meV per formula unit": {"r²SCAN+rVV10": 20.1, "r²SCAN": 22.3, "PBEsol": 20.2, "HSE06": 27.7, "methods_agree_on_the_sign": "yes among these, but there is no value in LDA"}, "the polar phase's gap, in eV": {"r²SCAN+rVV10": -0.31, "r²SCAN": -0.3, "PBEsol": -0.24, "LDA": -0.28, "HSE06": -0.42, "methods_agree_on_the_sign": "yes"}, "the polar phase's last filled and first empty levels, in eV": {"HSE06": [0.36, -0.07]}}, "phases": {"polar orthorhombic (Pca2₁)": {"search": "PET-MAD relaxed 251 starts, of which 251 kept this phase, and r²SCAN+rVV10 refined 13.", "r²SCAN+rVV10": {"a_b_c_A": [5.251, 5.048, 5.079], "volume_per_cation_site_A3": 33.65, "by_element": {"Hf": {"coordination": 6.8, "bond_A": 2.137, "bader_charge_e": 2.72}, "Zr": {"coordination": 6.7, "bond_A": 2.145, "bader_charge_e": 2.68}, "O": {"coordination": 3.4, "bond_A": 2.138, "bader_charge_e": -1.36}, "N": {"coordination": 4.0, "bond_A": 2.127, "bader_charge_e": -1.71}, "F": {"coordination": 2.9, "bond_A": 2.241, "bader_charge_e": -0.82}}, "mean_anion_shifts_from_fluorite_A": {"tetragonal_along_a": 0.35, "polar_along_c": 0.281, "antipolar_along_c": 0.278}, "rms_shift_from_the_pure_phase_A": 0.06}, "r²SCAN": {"a_b_c_A": [5.267, 5.058, 5.094]}, "PBEsol": {"a_b_c_A": [5.242, 5.042, 5.072]}, "LDA": {"a_b_c_A": [5.197, 5.004, 5.03]}, "gap_eV": {"r²SCAN+rVV10": 4.27, "r²SCAN": 4.28, "PBEsol": 3.79, "LDA": 3.77, "HSE06": 5.3}, "lowest_sites_found": [{"what": "N", "bonded_sites": ["Hf", "Hf", "Zr", "Zr"]}, {"what": "F", "bonded_sites": ["Zr", "Zr", "Zr"]}, {"what": "N", "bonded_sites": ["Hf", "Hf", "Zr", "Zr"]}, {"what": "F", "bonded_sites": ["Hf", "Zr", "Zr"]}]}, "monoclinic (P2₁/c)": {"search": "PET-MAD relaxed 251 starts, of which 251 kept this phase, and r²SCAN+rVV10 refined 16.", "r²SCAN+rVV10": {"a_b_c_A": [5.297, 5.129, 5.199], "angles_deg": [90.0, 90.0, 99.4], "volume_per_cation_site_A3": 34.84, "by_element": {"Hf": {"coordination": 6.7, "bond_A": 2.129, "bader_charge_e": 2.72}, "Zr": {"coordination": 6.7, "bond_A": 2.144, "bader_charge_e": 2.67}, "O": {"coordination": 3.4, "bond_A": 2.135, "bader_charge_e": -1.35}, "N": {"coordination": 4.0, "bond_A": 2.138, "bader_charge_e": -1.71}, "F": {"coordination": 2.9, "bond_A": 2.212, "bader_charge_e": -0.81}}}, "r²SCAN": {"a_b_c_A": [5.324, 5.15, 5.198], "angles_deg": [90.0, 90.0, 99.6]}, "PBEsol": {"a_b_c_A": [5.298, 5.13, 5.187], "angles_deg": [90.0, 90.0, 99.7]}, "LDA": {"a_b_c_A": [5.246, 5.085, 5.154], "angles_deg": [90.0, 90.0, 99.7]}, "gap_eV": {"r²SCAN+rVV10": 4.07, "r²SCAN": 4.11, "PBEsol": 3.59, "LDA": 3.55, "HSE06": 5.08}, "last_filled_and_first_empty_levels'_shifts_from_the_polar_phase_eV": {"HSE06": [0.02, -0.2]}, "lowest_sites_found": [{"what": "N", "bonded_sites": ["Zr", "Zr", "Zr", "Zr"]}, {"what": "F", "bonded_sites": ["Zr", "Zr", "Zr"]}, {"what": "N", "bonded_sites": ["Hf", "Hf", "Zr", "Zr"]}, {"what": "F", "bonded_sites": ["Hf", "Hf", "Zr"]}]}, "antipolar orthorhombic (Pbca)": {"search": "PET-MAD relaxed 251 starts, of which 251 kept this phase, and r²SCAN+rVV10 refined 18.", "r²SCAN+rVV10": {"a_b_c_A": [5.24, 5.022, 5.083], "volume_per_cation_site_A3": 33.44, "by_element": {"Hf": {"coordination": 6.8, "bond_A": 2.137, "bader_charge_e": 2.72}, "Zr": {"coordination": 6.8, "bond_A": 2.15, "bader_charge_e": 2.68}, "O": {"coordination": 3.4, "bond_A": 2.14, "bader_charge_e": -1.36}, "N": {"coordination": 4.0, "bond_A": 2.121, "bader_charge_e": -1.7}, "F": {"coordination": 2.9, "bond_A": 2.248, "bader_charge_e": -0.82}}}, "r²SCAN": {"a_b_c_A": [5.25, 5.035, 5.097]}, "PBEsol": {"a_b_c_A": [5.233, 5.016, 5.076]}, "LDA": {"a_b_c_A": [5.193, 4.977, 5.034]}, "gap_eV": {"r²SCAN+rVV10": 4.05, "r²SCAN": 4.07, "PBEsol": 3.56, "LDA": 3.54, "HSE06": 5.08}, "last_filled_and_first_empty_levels'_shifts_from_the_polar_phase_eV": {"HSE06": [0.09, -0.12]}, "lowest_sites_found": [{"what": "N", "bonded_sites": ["Hf", "Hf", "Zr", "Zr"]}, {"what": "F", "bonded_sites": ["Hf", "Zr", "Zr"]}, {"what": "N", "bonded_sites": ["Hf", "Hf", "Zr", "Zr"]}, {"what": "F", "bonded_sites": ["Hf", "Hf", "Zr"]}]}, "tetragonal (P4₂/nmc)": {"search": "PET-MAD relaxed 267 starts, of which 261 kept this phase, and r²SCAN+rVV10 refined 18.", "r²SCAN+rVV10": {"a_b_c_A": [5.204, 5.079, 5.091], "volume_per_cation_site_A3": 33.64, "by_element": {"Hf": {"coordination": 6.5, "bond_A": 2.13, "bader_charge_e": 2.72}, "Zr": {"coordination": 6.6, "bond_A": 2.152, "bader_charge_e": 2.69}, "O": {"coordination": 3.3, "bond_A": 2.14, "bader_charge_e": -1.36}, "F": {"coordination": 2.7, "bond_A": 2.239, "bader_charge_e": -0.82}, "N": {"coordination": 3.8, "bond_A": 2.118, "bader_charge_e": -1.72}}, "rms_shift_from_the_pure_phase_A": 0.22, "share_of_Hf_and_Zr_with_eight_bonds_of_those_that_vacancies_allow": 0.69}, "r²SCAN": {"a_b_c_A": [5.232, 5.091, 5.104]}, "PBEsol": {"a_b_c_A": [5.193, 5.072, 5.086]}, "LDA": {"a_b_c_A": [5.127, 5.032, 5.044]}, "gap_eV": {"r²SCAN+rVV10": 4.33, "r²SCAN": 4.36, "PBEsol": 3.85, "LDA": 3.8, "HSE06": 5.36}, "last_filled_and_first_empty_levels'_shifts_from_the_polar_phase_eV": {"HSE06": [0.08, 0.14]}, "lowest_sites_found": [{"what": "F", "bonded_sites": ["Hf", "Zr", "Zr", "Zr"]}, {"what": "N", "bonded_sites": ["Hf", "Zr", "Zr", "Zr"]}, {"what": "F", "bonded_sites": ["Hf", "Hf", "Zr", "Zr"]}, {"what": "N", "bonded_sites": ["Hf", "Hf", "Hf", "Zr"]}]}, "non-polar orthorhombic (Pbcn)": {"search": "PET-MAD relaxed 251 starts, of which 251 kept this phase, and r²SCAN+rVV10 refined 18.", "r²SCAN+rVV10": {"a_b_c_A": [5.655, 4.98, 5.199], "volume_per_cation_site_A3": 36.6, "by_element": {"Hf": {"coordination": 5.8, "bond_A": 2.085, "bader_charge_e": 2.72}, "Zr": {"coordination": 5.7, "bond_A": 2.095, "bader_charge_e": 2.69}, "O": {"coordination": 2.9, "bond_A": 2.088, "bader_charge_e": -1.36}, "F": {"coordination": 2.8, "bond_A": 2.248, "bader_charge_e": -0.82}, "N": {"coordination": 3.0, "bond_A": 2.06, "bader_charge_e": -1.73}}}, "r²SCAN": {"a_b_c_A": [5.72, 4.963, 5.232]}, "PBEsol": {"a_b_c_A": [5.662, 4.971, 5.195]}, "gap_eV": {"r²SCAN+rVV10": 4.45, "r²SCAN": 4.3, "PBEsol": 3.98, "HSE06": 5.42}, "last_filled_and_first_empty_levels'_shifts_from_the_polar_phase_eV": {"HSE06": [0.12, 0.25]}, "lowest_sites_found": [{"what": "F", "bonded_sites": ["Hf", "Hf", "Zr"]}, {"what": "F", "bonded_sites": ["Hf", "Zr", "Zr"]}, {"what": "N", "bonded_sites": ["Hf", "Hf", "Hf"]}, {"what": "N", "bonded_sites": ["Hf", "Hf", "Zr"]}]}}, "r²SCAN+rVV10_structure_of_the_polar_phase": {"cell_A": [[10.501, 0.0, 0.0], [0.0, 10.096, 0.0], [0.0, 0.0, 10.158]], "fractional_positions": {"Hf": "0.0184 0.0120 0.9990; 0.0155 0.0094 0.5001; 0.9860 0.2417 0.7497; 0.0147 0.5088 0.5020; 0.9837 0.7428 0.2513; 0.2666 0.2436 0.4993; 0.2666 0.7330 0.4911; 0.4839 0.2415 0.2518; 0.4838 0.2416 0.7499; 0.5156 0.5054 0.0008; 0.5132 0.5113 0.5033; 0.4847 0.7391 0.2480; 0.7335 0.0110 0.7486; 0.7665 0.2403 0.9999; 0.7657 0.2414 0.5001; 0.7652 0.7435 0.0017", "Zr": "0.9854 0.2408 0.2507; 0.0070 0.5137 0.0015; 0.9843 0.7455 0.7512; 0.2345 0.0035 0.2550; 0.2240 0.0265 0.7550; 0.2696 0.2283 0.0028; 0.2337 0.5058 0.2472; 0.2413 0.5177 0.7372; 0.2648 0.7405 0.9995; 0.5177 0.0055 0.9985; 0.5142 0.0086 0.4992; 0.4905 0.7348 0.7514; 0.7346 0.0089 0.2500; 0.7326 0.5063 0.2529; 0.7362 0.5051 0.7508; 0.7659 0.7422 0.5005", "O": "0.1355 0.1390 0.1308; 0.1162 0.1439 0.3771; 0.1282 0.1510 0.6205; 0.0666 0.4073 0.1748; 0.1819 0.4111 0.4311; 0.0676 0.4133 0.6814; 0.1318 0.6431 0.1245; 0.1163 0.6434 0.3736; 0.1311 0.6523 0.6211; 0.1160 0.6371 0.8731; 0.0670 0.9074 0.1803; 0.1828 0.9098 0.4349; 0.0671 0.9138 0.6794; 0.1804 0.9053 0.9258; 0.3850 0.1033 0.1263; 0.3661 0.1090 0.3756; 0.3804 0.1073 0.6255; 0.3725 0.1010 0.8759; 0.3164 0.3374 0.1813; 0.4325 0.3422 0.4301; 0.3155 0.3387 0.6810; 0.4298 0.3395 0.9288; 0.3844 0.6035 0.1235; 0.3668 0.6047 0.3687; 0.3657 0.6026 0.8771; 0.3168 0.8366 0.1803; 0.4296 0.8423 0.4261; 0.4318 0.8382 0.9287; 0.6343 0.1449 0.1250; 0.6161 0.1457 0.3752; 0.6324 0.1451 0.6252; 0.6178 0.1452 0.8745; 0.5648 0.4088 0.1801; 0.6829 0.4093 0.4314; 0.5656 0.4089 0.6816; 0.6823 0.4076 0.9322; 0.6332 0.6436 0.1261; 0.6139 0.6455 0.3772; 0.6382 0.6410 0.6271; 0.6161 0.6411 0.8780; 0.5673 0.9080 0.1794; 0.6827 0.9109 0.4307; 0.5633 0.9093 0.6792; 0.6833 0.9084 0.9267; 0.8849 0.1067 0.1241; 0.8661 0.1066 0.3758; 0.8819 0.1046 0.6250; 0.8651 0.1068 0.8746; 0.8167 0.3409 0.1782; 0.9322 0.3417 0.4303; 0.8160 0.3390 0.6780; 0.9327 0.3453 0.9271; 0.8827 0.6079 0.1268; 0.8669 0.6060 0.3765; 0.8854 0.6065 0.6272; 0.8630 0.6097 0.8773; 0.8160 0.8395 0.1808; 0.9334 0.8415 0.4286; 0.8161 0.8421 0.6805; 0.9326 0.8412 0.9326", "N": "0.1198 0.1514 0.8775; 0.3820 0.6148 0.6223", "F": "0.1882 0.4132 0.9388; 0.3138 0.8472 0.6796"}}, "notes_on_the_results": {"doubts": ["The cell that is listed as tetragonal is so only on average. It has distorted with the cell's own period, and only 69% of the Hf and Zr that could have eight bonds keep them. An undistorted tetragonal phase would lie higher.", "In LDA, the Pbcn phase relaxed to a structure nearer to the polar phase. It ended 0.06 Å rms from the pure polar phase, with 0 atoms over 0.7 Å from its sites, and 2% of the way to another variant of it."]}, "run_times": ["one phase's search with PET-MAD, and its r²SCAN+rVV10 relaxations in our DFT code, 10 runs (96 atoms): 704 to 5,193 s each on 8 vCPUs (AMD EPYC, AMD EPYC 9755, Intel Xeon).", "tighter r²SCAN+rVV10 relaxations of the phases in our DFT code, 5 runs (96 atoms): 65 to 86 s each on 8 vCPUs (AMD EPYC 9755).", "r²SCAN+rVV10 single points in our DFT code, with a search for lower electronic states and Bader charges (96 atoms): 1,947 s on 8 vCPUs (AMD EPYC 9755).", "the phases, bands and saddle relaxed again in r²SCAN, in our DFT code, with steps from PET-MAD (96 atoms): 2,083 s on 8 vCPUs (AMD EPYC 9755).", "tighter r²SCAN relaxations of the phases in our DFT code (96 atoms): 343 s on 8 vCPUs (AMD EPYC 9755).", "r²SCAN single points in our DFT code, with a search for lower electronic states (96 atoms): 1,227 s on 8 vCPUs (AMD EPYC 9755).", "the phases, bands and saddle relaxed again in PBEsol, in our DFT code, with steps from PET-MAD (96 atoms): 1,806 s on 8 vCPUs (AMD EPYC 9755).", "tighter PBEsol relaxations of the phases in our DFT code (96 atoms): 249 s on 8 vCPUs (AMD EPYC 9755).", "PBEsol single points in our DFT code, with a search for lower electronic states (96 atoms): 239 s on 8 vCPUs (AMD EPYC 9755).", "the phases, bands and saddle relaxed again in LDA, in our DFT code, with steps from PET-MAD (96 atoms): 1,605 s on 8 vCPUs (AMD EPYC 9755).", "tighter LDA relaxations of the phases in our DFT code (96 atoms): 250 s on 8 vCPUs (AMD EPYC 9755).", "LDA single points in our DFT code, with a search for lower electronic states (96 atoms): 327 s on 8 vCPUs (AMD EPYC 9755).", "HSE06 single points in our DFT code, with a search for lower electronic states (96 atoms): 76 s on one H100."]}